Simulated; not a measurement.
{"formula": "Sr7CaIr2O12", "space_group": "R32", "property": "magnetic ground state among collinear orders", "method": {"name": "r²SCAN", "program": "The DFT code, and the DFT code for spin–orbit coupling, in r²SCAN's locally collinear form", "known_error": "On insulators without a U in our tests, it told rightly whether a magnet has a net moment or is an antiferromagnet in 124 of 135, missed measured ordered moments by 0.4 μB on average, and gave an order to 9 of 22 that really have none. Its competing phases and elements may have used one too. Put on one zero, their energies agreed within 0.13 meV per atom in nine of ten, but about one magnetic run in fifty ended in another state."}, "notes": ["The moments are spins alone, and a site's is that within a sphere whose radius is about 0.4 of its atom's shortest bond. That holds only a third to three quarters of a 4d or 5d ion's spin.", "A label such as O1 counts that element's sites, in the structure's order.", "The values with spin–orbit coupling rest on a further run, with no atom moved and the spins started along c. All the others leave it out.", "The ground state's two gaps alone don't show whether spin–orbit coupling has inverted the bands.", "The magnetic orders were compared without spin–orbit coupling, which is strong on Ir, and can change which is lowest."], "caution": "Some of these results are doubtful; see the notes after them.", "values": {"magnetic_order": "ferromagnetic", "kind_of_order_is_decided_in_this_method": true, "net_moment_μB_per_formula_unit": 2.0, "magnetisation_T": 0.073, "site_moments_μB": {"Ir": 0.47, "O1": [0.07, 0.01], "O2": [0.07, 0.02]}, "with_spin_orbit": {"sizes_of_spin_moments_μB": {"Ir": 0.11}, "net_spin_moment_μB_per_formula_unit": 0.41}, "without_it_on_the_same_k_points": {"sizes_of_spin_moments_μB": {"Ir": 0.47}, "net_spin_moment_μB_per_formula_unit": 2.0}, "list_of_orders": [{"order": "parallel spins", "energy_meV_per_magnetic_atom": 0}, {"order": "spins opposed in all of the Ir–Ir pairs at 5.74 Å and 1/3 at 5.92 Å", "energy_meV_per_magnetic_atom": 1.6}, {"order": "spins opposed in none of the Ir–Ir pairs at 5.74 Å and all at 5.92 Å", "energy_meV_per_magnetic_atom": 3.9}, {"order": "spins opposed in all of the Ir–Ir pairs at 5.74 Å and none at 5.92 Å", "energy_meV_per_magnetic_atom": 4.2}]}, "structure": {"cell": {"a": 9.754, "c": 11.656}, "sites": [["Sr", "3a", 0, 0, 0], ["Sr", "9d", 0.3655, 0, 0], ["Sr", "9e", 0.6366, 0, 0.5], ["Ca", "3b", 0, 0, 0.5], ["Ir", "6c", 0, 0, 0.2536], ["O", "18f", 0.0251, 0.8442, 0.6434], ["O", "18f", 0.0255, 0.1833, 0.152]], "relaxed_in": "r²SCAN", "starting_structure": "a calculated one from the Materials Project"}, "ground_state": {"method": "r²SCAN", "program": "The DFT code, and the DFT code for spin–orbit coupling, in r²SCAN's locally collinear form", "energy_above_hull_meV_per_atom": 2}, "notes_on_the_results": {"notes": ["By their coarse meshes of k-points, the list's energies can be several meV off.", "The runs in the list of orders may have filled the orbitals otherwise than the ground state, in which case their energies don't measure only the coupling of its spins.", "This is the lowest state found from 17 collinear starts. The list's distances and energies, per Ir, are from rougher runs with fewer k-points, on one structure close to the final one. With the two compared states relaxed and with the full k-points, the best other state lies 1.6 meV per Ir higher. The list leaves out further states, from +5.9 up.", "Parallel spins gain 34 meV per Ir on leaving the crystal's symmetry, under which the electrons share a degenerate level's orbitals equally. That comes from filling some of those orbitals rather than others, together with the distortion, and mostly from the filling if the atoms hardly move.", "A distortion to a lower symmetry strains the crystal by up to 0.8% and shifts atoms by up to 0.04 Å, which is averaged out in the structure that is given. Before that averaging, Ir has 6 O at 2.02 to 2.09 Å.", "Without a U, the gap in r²SCAN of a compound with moments on an open d shell can be several times too narrow.", "The two runs' gaps are 0.36 eV with the coupling and 0.17 eV without it. The gap with the coupling is given as it stands, so its difference from the ground state's own gap includes the change of PAW data. With the coupling, single spins ended up to 72° from their starting order and axis, so its changes include that.", "With spin–orbit coupling, Ir's spin density can point many ways within each atom, and r²SCAN has no unique form for that. The run with it takes the locally collinear form, which follows the spin's direction at each point. The gap and Ir's spin can depend strongly on that choice, and on the code. The projected form, which is the DFT code's default and takes only the spin along one axis, tends to give narrower gaps, and the multicollinear form wider ones. None is known to be the most accurate.", "The integral of the spin density's size, whatever its direction, is 2.07 μB per formula unit with the coupling and 2.18 without it."]}}